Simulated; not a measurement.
{"formula": "Na3PaNp2Te6", "space_group": "C2/m", "property": "band gap", "method": {"name": "HSE06, without phonons or spin–orbit coupling", "program": "dft", "known_error": "In our tests HSE06 left no gap in two magnets that are measured to have one of about 1 eV or more."}, "notes": ["The calculation keeps the crystal's symmetry, so it could miss a gap that needs orbitals or charges to order, or atoms to pair.", "The remaining notes are on the crystal's structure and ground state.", "Few compounds of Pa have been made, so a missing competing phase is likelier than usual.", "A partly filled 5f shell has several states in r²SCAN, and a calculation can end in one that is up to 0.1 eV per atom above the lowest, with another gap and another ranking of the magnetic orders. In our tests, r²SCAN's volumes for metals with moments on uranium, plutonium or americium ran from 6% too small to 15% too large.", "The ground state's moments on protactinium and neptunium are the spins alone, without the orbital moments that spin–orbit coupling brings. The real moments on protactinium and neptunium, and their order, may be quite different, and in many such metals they vanish.", "DFT can miss strong correlation in the 5f bands of protactinium and neptunium, so the real states at the Fermi level may be quite different.", "r²SCAN+rVV10 can give a metal moments that are too large, or that the real one lacks, and can choose the wrong order."], "values": {"band_gap_eV": 0.0}, "structure": {"cell": {"a": 7.765, "b": 13.39, "c": 7.892, "beta": 108.93}, "sites": [["Na", "2a", 0, 0, 0], ["Na", "4g", 0, 0.3328, 0], ["Pa", "2d", 0, 0.5, 0.5], ["Np", "4h", 0, 0.168, 0.5], ["Te", "4i", 0.2503, 0, 0.7422], ["Te", "8j", 0.247, 0.3351, 0.7435]], "relaxed_in": "r²SCAN+rVV10", "starting_structure": "a calculated one from the Alexandria database"}, "ground_state": {"method": "r²SCAN+rVV10", "program": "dft", "energy_above_hull_meV_per_atom": 10, "band_gap_eV": 0.0, "band_gap_with_spin_orbit_eV": 0.0, "magnetic_order": "ferromagnetic"}, "notes_on_the_results": {"notes": ["It isn't counted as a half-metal in HSE06: the minority spin has a gap of 2.36 eV, but the Fermi level lies at or beyond its upper edge."]}, "run_times": {"this_property": ["HSE06 single point with band energies (12 atoms, 36 k-points, bands at 12 k-points, spin-polarised): 77 min on 16 vCPUs (Intel Xeon).", "PBEsol+U single point, 4 runs (12 atoms, 8 k-points, spin-polarised): 47 s to 7.3 min each on 4 vCPUs (Intel Xeon), summing to 14 min.", "PBEsol+U search for the lowest filling of the orbitals (12 atoms, 8 k-points, spin-polarised, light settings): 11 min on 4 vCPUs (Intel Xeon).", "HSE06 single point with band energies, with its SCF unconverged, 2 runs (12 atoms, 36 k-points, bands at 12 k-points, spin-polarised): 4.0 to 6.1 min each on 32 vCPUs (Intel Xeon).", "Together these used 28 vCPU-hours."]}}